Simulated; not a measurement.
{"material": "amorphous Zn₆₂W₂₀Ge₁₈ oxide", "nominal_atomic_percent": {"Ge": 6.98, "O": 61.24, "W": 7.75, "Zn": 24.03}, "how_its_cells_were_made": "The learned potential PET-MAD-S 1.6 cooled 6 melts of about 101 atoms (starting temperature 2200 to 2700 K) at 47 to 59 K/ps, with its pressure corrected to DFT's, to 45% of their starting temperature, and then to 300 K in a few ps. VASP, in r²SCAN+rVV10 without spin, then relaxed each glass's atoms and volume at 0 K. Springs kept the hot anions from pairing. So fast a quench leaves more disorder than a real glass has, and the composition may really crystallise or unmix.", "cell": "Number 6 of 6. One cell's values scatter about the glass's.", "atoms_in_the_cell": {"Ge": 7, "O": 59, "W": 7, "Zn": 24}, "structure": {"method": "A learned potential's quench, last relaxed in r²SCAN+rVV10 by our DFT code.", "cubic_cell_side_angstrom": 10.763, "positions_angstrom": {"Ge": [[7.04, 1.24, 7.32], [5.46, 1.61, 1.02], [1.47, 2.94, 5.48], [8.69, 6.51, 5.86], [1.49, 1.34, 10.44], [6.25, 4.6, 5.5], [6.29, 9.17, 8.28]], "O": [[1.01, 9.23, 7.62], [0.74, 10.39, 3.37], [8.29, 10.63, 0.22], [5.21, 7.83, 0.37], [1.04, 6.38, 9.92], [5.31, 3.61, 6.56], [6.2, 5.37, 1.79], [3.63, 5.12, 10.51], [1.4, 3.1, 10.12], [7.58, 10.36, 7.83], [7.25, 4.83, 9.9], [2.49, 7.04, 6.51], [5.3, 0.99, 7.23], [5.48, 6.13, 5.13], [7.82, 4.98, 6.32], [1.39, 2.65, 3.77], [10.68, 3.83, 5.82], [6.8, 1.95, 2.17], [9.01, 2.47, 0.18], [6.53, 3.68, 4.08], [9.26, 1.05, 3.36], [6.19, 0.01, 4.69], [5.91, 1.97, 10.19], [2.99, 0.49, 10.15], [9.33, 3.74, 2.68], [10.11, 0.28, 5.96], [9.76, 4.1, 8.36], [2.95, 8.47, 9.66], [2.42, 7.94, 3.97], [9.98, 8.33, 9.74], [3.03, 9.09, 1.52], [0.24, 0.72, 9.34], [2.88, 9.84, 5.76], [8.83, 6.3, 4.14], [1.85, 1.66, 6.57], [1.55, 4.98, 1.42], [8.67, 9.24, 3.92], [9.76, 5.03, 0.12], [0.67, 7.39, 1.84], [3.61, 5.99, 2.51], [2.02, 4.76, 8.24], [3.75, 0.44, 3.67], [5.2, 9.97, 9.4], [6.17, 8.29, 3.42], [8.28, 7.3, 1.08], [5.13, 10.63, 1.21], [4.56, 5.72, 7.96], [7.79, 1.95, 5.91], [5.41, 8.75, 6.82], [4.13, 2.64, 1.61], [3.82, 2.96, 8.67], [8.08, 2.17, 8.44], [10.06, 6.61, 6.96], [1.16, 1.39, 1.4], [7.97, 7.98, 6.4], [1.06, 5.59, 4.06], [7.24, 7.98, 9.16], [0.15, 8.62, 5.11], [2.8, 4.08, 5.83]], "W": [[1.89, 4.87, 10.41], [3.71, 4.23, 7.5], [8.79, 3.95, 9.9], [1.69, 8.56, 6.05], [10.01, 10.39, 4.3], [4.09, 9.17, 0.07], [1.88, 6.58, 2.87]], "Zn": [[0.69, 0.47, 7.46], [5.38, 10.07, 3.04], [9.04, 0.85, 9.57], [8.25, 8.85, 10.71], [4.54, 1.18, 9.06], [4.49, 4.52, 1.43], [8.03, 7.69, 2.91], [9.05, 7.98, 8.12], [10.67, 2.46, 2.4], [8.42, 1.07, 1.59], [8.98, 3.22, 6.73], [6.95, 1.73, 4.17], [1.09, 8.35, 9.4], [0.42, 5.15, 7.39], [7.49, 4.09, 2.42], [2.76, 1.79, 2.68], [6.68, 6.46, 0.16], [10.15, 6.92, 0.44], [4.52, 7.08, 6.59], [2.53, 9.79, 3.23], [4.41, 0.35, 5.58], [10.09, 4.76, 4.02], [6.79, 9.0, 5.23], [5.35, 6.59, 3.19]]}}, "density": {"method": "The volume that VASP's r²SCAN+rVV10 gave after the learned potential's quench.", "known_error": "It was 4% from the measured density (root mean square) in 45 oxide glasses and dense films.", "g_per_cm3": 5.74}, "thermal_conductivity": {"method": "Calculated by the harmonic theory of Allen and Feldman, in r²SCAN+rVV10 without spin, by our plane-wave PAW DFT code. That relaxed the cell's atoms again at its volume, to 0.003 eV/Å, and found its force constants by perturbation theory, at 500 eV and Γ. They were interpolated to 4×4×4 wavevectors, with the long-ranged forces of the Born charges. A mode's diffusivity sums its couplings to the others by the heat flux, and we gave that sum's delta function a Gaussian's standard deviation of 0.99 meV, which is four spacings of the lower half of the modes. The modes have Bose–Einstein statistics, and the structure is frozen at every temperature. Anharmonicity, the long free paths of sound waves, any electrons' heat and a film's interfaces are left out.", "known_error": "It usually reads low, and it failed its check on films. For about 55 bulk oxide glasses at room temperature, it gave a median 0.8 of the measured value, and 0.65 to 1.1 for eight in ten. About a quarter of those were measured as diffusivities, which we multiplied by our own heat capacities. For 19 oxide and nitride films the median was 0.8 too, but that range was 0.5 to 1.6, and it predicted the changes between one laboratory's films no better than assuming none. In–Zn and In–Ga–Zn oxides read 0.45 to 0.75, and no oxide of Hf or Zr could be checked. Other temperatures are nearly unchecked, and the cold values can be much lower still, as Si₃N₄'s was at 100 K.", "at_300_k_w_per_m_k": 0.656, "along_x_y_and_z_at_300_k_w_per_m_k": [0.658, 0.627, 0.683], "by_temperature_w_per_m_k": {"100 K": 0.408, "150 K": 0.514, "200 K": 0.58, "250 K": 0.625, "300 K": 0.656, "400 K": 0.696, "500 K": 0.719, "600 K": 0.733}}, "dielectric_response": {"method": "Perturbation theory in r²SCAN+rVV10 by our DFT code, on a shifted 2×2×2 mesh, with the ions' part from the harmonic modes at Γ. One soft mode can dominate that part in a cell.", "known_error": "These weren't themselves checked against measurements. In 356 oxide cells both constants were a median 2% above those of a method in VASP, whose static constant erred by about 25% against measured oxides. That one was 1.6 to 1.8 times too high for five of nine films with much La or Zr, and only 0.4 to 0.6 of the four highest measured constants, those of Nb₂O₅, SrTa₂O₆, LaLuO₃ and a bismuth borate.", "electronic_dielectric_constant": 3.76, "static_dielectric_constant": 12.2, "mean_born_charges_e": {"Ge": 3.41, "O": -1.92, "W": 5.15, "Zn": 2.23}}, "run_times": ["r²SCAN+rVV10 relaxation, perturbation theory with a field and Allen–Feldman sums in our DFT code (97 atoms): 560 s on 16 vCPUs (AMD EPYC)."]}